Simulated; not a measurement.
{"formula": "NbMn12", "space_group": "I-4m2", "property": "Bader charges", "method": {"name": "r²SCAN, with Bader's analysis of the density", "program": "our DFT code", "known_error": "In our tests on over 100 crystals, our DFT code's and VASP's mean charges of an element differed by 0.01 e in the median, and by about 0.3 e at most, in perchlorates, where our DFT code's match a calculation with all the electrons."}, "notes": ["Sites are numbered by element in the order of the structure's list, and are given only where an element's atoms differ by 0.05 e or more.", "A Bader charge is not an oxidation state: in a salt it's usually smaller, and in an alloy it also counts how the atoms share the space.", "Our own script averages the atoms' charges, and gives any maximum of the density on a bond between two like atoms of a non-metal or metalloid to those atoms.", "Electrons between the atoms, as in an electride, count as an atom's unless the density has a maximum there.", "The remaining notes are on the crystal's structure and ground state.", "A non-collinear magnetic order, of which none was calculated, may be lower.", "r²SCAN can give a metal moments that are too large, or that the real one lacks, and can choose the wrong order.", "r²SCAN's large moments on Mn made several metals' volumes over 5% too large in our tests."], "structure": {"cell": {"a": 8.752, "c": 4.977}, "sites": [["Nb", "2a", 0, 0, 0], ["Mn", "8h", 0.2475, 0.7475, 0.25], ["Mn", "8i", 0.2121, 0, 0.5287], ["Mn", "8i", 0.346, 0, 0.036]], "relaxed_in": "r²SCAN", "starting_structure": "a calculated one from the Open Quantum Materials Database"}, "values": {"mean_charges_e": {"Nb": 0.77, "Mn": -0.06}, "charges_of_unlike_sites_e": {"Mn1": -0.2, "Mn2": -0.09, "Mn3": 0.1}, "mean_basin_volumes_Å3": {"Nb": 18.4, "Mn": 14.4}}, "ground_state": {"method": "r²SCAN", "program": "our DFT code", "energy_above_hull_meV_per_atom": 107, "magnetic_order": "antiferromagnetic"}, "notes_on_the_results": {"notes": ["The remaining notes are on the crystal's structure and ground state.", "The crystal's relaxation began in space group I4/mmm with 13 atoms in the primitive cell, and didn't keep that symmetry."]}, "run_times": {"this_property": ["Our DFT code, r²SCAN single point with Bader charges (26 atoms, 324 k-points, spin-polarised): 2.6 min on 16 vCPUs (AMD EPYC)."]}}